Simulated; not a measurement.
{"formula": "HfSiO4", "space_group": "I4_1/amd", "property": "point defect", "of": {"defect": "Mo on Si's site"}, "method": {"name": "r²SCAN supercell at one k-point, searched from several starting structures in PBEsol, corrected for its size, and set against HSE06's band edges, with the energies of the states that are stable or nearly so from a larger supercell of 252 atoms", "program": "VASP 6.6.1, with our DFT code for the band edges and the permittivity, and pydefect 0.10.1 for the correction", "known_error": "Twenty-nine levels of Ti to Cu, nearly all in tetrahedral semiconductors, were 0.2 eV from measured ones on average, but both in gaps of over 3.5 eV were 0.8 too high; formation energies were 0.5 eV off for Schottky and Frenkel pairs, nearly all in halides, and a like calculation of neutral oxygen vacancies was 0.8 eV off; those tests had no larger supercell and no 4d or 5d guest."}, "notes": ["Where Mo has a partly filled d or f shell, its levels are less sure, since r²SCAN misplaces such a shell.", "The remaining notes are on the crystal's structure and ground state.", "The gap in r²SCAN is typically 20 to 30% too narrow, by our tests."], "caution": "Some of these results are doubtful; see the notes after them.", "values": {"host_band_gap_eV": 7.24, "stable_charges": [2, 1, 0, -1, -3, -4], "transition_levels": [{"charges": "+2/+1", "above_valence_band_eV": 2.98, "below_conduction_band_eV": 4.27}, {"charges": "+1/0", "above_valence_band_eV": 3.77, "below_conduction_band_eV": 3.47}, {"charges": "0/-1", "above_valence_band_eV": 5.21, "below_conduction_band_eV": 2.03}, {"charges": "-1/-3", "above_valence_band_eV": 6.36, "below_conduction_band_eV": 0.88}, {"charges": "-3/-4", "above_valence_band_eV": 6.63, "below_conduction_band_eV": 0.61}], "formation_energy_with_fermi_level_at_valence_band_top_eV": {"+2": -4.0, "+1": -1.02, "0": 2.75, "-1": 7.96, "-2": 14.5, "-3": 20.68, "-4": 27.31}, "formation_energy_with_fermi_level_in_mid_gap_eV": 2.6, "growth_for_these_energies": {"favours_the_defect": "most", "chemical_potentials_from_elements_at_0_K_eV": {"Mo": -2.08, "Si": -5.05}, "in_equilibrium_with": ["solid HfO₂ from the Materials Project", "solid MoO₂ from the Materials Project"]}, "unpaired_electrons": {"+2": 0, "+1": 1, "0": 2, "-1": 3, "-3": 1, "-4": 2}, "capture_of_a_carrier": {"charge_before": 0, "captures": "hole", "zero_phonon_line_eV": 3.77, "relaxation_energy_eV": 1.05, "mean_phonon_energy_meV": 84, "huang_rhys_factor": 12.4, "classical_barrier_to_nonradiative_capture_eV": 1.77, "emission_peak_if_radiative_eV": 2.72, "emission_width_at_300_K_eV": 0.73}}, "structure": {"origin_choice": 2, "cell": {"a": 6.582, "c": 5.971}, "sites": [["Hf", "4a", 0, 0.75, 0.125], ["Si", "4b", 0, 0.25, 0.375], ["O", "16h", 0, 0.0654, 0.1949]], "relaxed_in": "r²SCAN", "starting_structure": "a measured one from the Crystallography Open Database"}, "ground_state": {"method": "r²SCAN", "program": "our DFT code", "energy_above_hull_meV_per_atom": 0, "magnetic_order": "none"}, "notes_on_the_results": {"notes": ["Charges from +2 to −4 were calculated, in a supercell of 96 atoms whose images lie 11.1 Å apart. There, at one mean-value k-point, away from Γ, VASP relaxed 30 defect structures with PBEsol, and then, with r²SCAN, the best at each charge that the defect held. A relaxation stops, often at its first step in the second functional, once it is predicted to gain under 4 meV more in the first or 8 meV in the second, and that gain is counted. One that runs out of steps may have up to 50 meV left. The size correction (after Kumagai and Oba) uses a static permittivity of 11.6.", "Aligned by the mean electrostatic potential, HSE06's valence-band top lies 0.81 eV below r²SCAN's, and its conduction-band bottom 0.50 eV above r²SCAN's, whose gap is 5.94 eV with the supercell's settings. These values leave out spin–orbit coupling, which hardly changes the ground state's gap. Unless it is said below, a deep level stays put while those edges move, so its depth changes by that edge's shift.", "With r²SCAN, VASP also relaxed the states that are stable or nearly so in a larger supercell, of 252 atoms whose images lie 14.5 Å apart, and corrected them likewise. That changed their energies by −0.07 eV at +2, −0.05 eV at +1, −0.04 eV at 0, −0.04 eV at −1, +0.01 eV at −2, +0.03 eV at −3 and 0.00 eV at −4. The results include those changes, while the structures, the relaxation that follows a capture and any other state's energy are the first cell's. Counting from the valence-band top, the first cell alone gave (+2/+1) at 2.96 eV; (+1/0) at 3.75 eV; (0/−1) at 5.21 eV; (−1/−3) at 6.33 eV; (−3/−4) at 6.66 eV.", "The level (−1/−3) takes more than one electron at once (negative U), and there the charge −2 lies 0.18 eV higher.", "At a charge of +2, it has 4 O at 1.75 Å, where Si had 4 O at 1.62 Å. At a charge of +1, with one unpaired electron and 82% of the atoms' spin on one Mo, it has 4 O at 1.80 Å, where Si had 4 O at 1.62 Å. At a charge of 0, with two unpaired electrons and 83% of the atoms' spin on one Mo, it has 4 O at 1.85 Å, where Si had 4 O at 1.62 Å. At a charge of −1, with three unpaired electrons and 87% of the atoms' spin on one Mo, it has 4 O at 1.92 Å, where Si had 4 O at 1.62 Å. At a charge of −3, with one unpaired electron and 75% of the atoms' spin on one Mo, it has 4 O at 1.83 to 2.11 Å, where Si had 4 O at 1.62 Å, and lies 0.3 Å off the site, and one O atom has moved 1.1 Å off its site.", "At a charge of 0 the defect can capture a hole from the valence-band top, which frees 3.77 eV. The atoms then move, by 1.9 amu^½ Å in mass-weighted distance, and give 1.05 eV to phonons, so the emission peaks at 2.72 eV. Of that relaxation, 0.35 eV is the correction for the cell's size, mostly for the ions' polarisation beyond it. The motion and its forces are only those within the cell. By the forces that set off that motion, the phonons' mean energy is 84 meV, and so the Huang–Rhys factor is 12. That makes the band 0.70 eV wide at half its height in the cold, and 0.73 eV at 300 K. The two states' parabolas cross 1.8 eV up, which is the classical barrier to capture without light. Any error in HSE06's gap passes into these energies. Stiff modes rule the phonons' mean energy, so the Huang–Rhys factor is a lower bound. This isn't the light of a transition within Mo's own d or f shells, which wasn't calculated. The hole is taken from its band's edge, though by this method it first traps itself in this crystal, by 0.36 eV, which would lower the zero-phonon line by as much. In our tests in GaN, this method's emission peaks were 0.15 to 0.9 eV too low.", "O₂ is taken as no richer than at 1000 K and 1 bar, and all else is at 0 K. With the Fermi level less than 2.00 eV above the valence-band top, or less than 0.42 eV below the conduction-band bottom, its energy is below zero, so it would form until it had pushed the Fermi level back.", "The size correction reaches 2.0 eV in the first supercell, so the energy at a charge of −4 is less sure. By this method, the last electron at a charge of −4 is bound hardly more deeply, if at all, than one that traps itself in the perfect crystal, which gains 0.55 eV with its self-interaction avoided. So it may belong or pass to the host, and that charge may not be stable. Its structure at a charge of −4 isn't described here, and may differ by bonds that are broken or made. Each charge's spin was chosen at a k-point that splits degenerate levels, and in PBEsol unless another came close there, so a higher one may be the true one. Only the nearest neighbours are listed, so longer bonds may be left out. HSE06 often makes so wide a gap too narrow, by a few tenths of an eV or, in the widest, by over 2 eV, so levels may lie further from one edge or both than is given, and one just inside the true gap may be missed. The edges' error also passes into the formation energies of charged states, and of those with a shallow or localised carrier.", "The functionals r²SCAN, HSE06 and DD-RSH-CAM agree that this defect can turn positive (a donor level) or negative (an acceptor level), but not on its charges: in r²SCAN and HSE06 it is stable at a charge of +2, +1, 0, −1, −3 and −4; in DD-RSH-CAM at +2, +1, 0, −1 and −4. A level counts here however deep it is, and needn't dope the crystal. Of the levels that can be compared, (0/−1) differs most: r²SCAN, HSE06 and DD-RSH-CAM put it 72%, 70% and 66% of the way up their gaps, and differ by 6% of the gap. These results aren't independent: each hybrid starts from r²SCAN's structures and spins and tries no other charge, and r²SCAN takes HSE06's band edges."]}, "run_times": {"this_property": ["Our DFT code, r²SCAN single point (12 atoms, 4×4×4 k-mesh): 4 s on 4 vCPUs (AMD EPYC 9R45).", "Our DFT code, HSE06 single point with band energies (12 atoms, 45 k-points, bands at 6 k-points): 41 s on 16 vCPUs (AMD EPYC).", "Our DFT code, r²SCAN single point with band energies (12 atoms, 192 k-points, bands at 4 k-points): 10 s on 4 vCPUs (AMD EPYC).", "Our DFT code, r²SCAN DFPT Γ-point phonons, permittivity and Born charges with their ground state (12 atoms, 4×4×4 k-mesh, further k-points of its own for the field's response): 31 s on 4 vCPUs (AMD EPYC 9R45).", "pydefect, finite-size charge corrections, 39 runs: 2 to 4 s each on 4 vCPUs, summing to 93 s.", "Its runs, timed or not, include those on the perfect crystal, and any on an element, but not those behind its hull of competing phases."]}}